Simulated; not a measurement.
{"formula": "CaLaTi2O6", "space_group": "Pc", "property": "electric field gradients and quadrupole couplings", "method": {"name": "r²SCAN+U (U = 1.4 eV on Ti)", "program": "dft", "known_error": "In our tests on 74 crystals, none a known magnet or with a U, 83 quadrupole couplings lay typically 10% from the measured ones, but small ones can be far off, and in four salts with nearly degenerate d orbitals Fe's Mössbauer splittings were mostly 1.6 to 3 times too large."}, "notes": ["The gradients are for atoms at rest. Vzz is the tensor's principal value of largest size. A coupling is the size of eQVzz/h, for the isotope's tabulated quadrupole moment Q (Stone, IAEA, INDC(NDS)-0833, 2021). A site's number counts its element's sites in the structure's order.", "The gradients are those of the magnetic state, whose order, uneven filling of the orbitals or slight distortion can give a site a gradient or an asymmetry that the structure's symmetry forbids. Where it makes a site's atoms differ, the largest is given. An NQR line leaves out the hyperfine field of that order, which would split it.", "The remaining notes are on the crystal's structure and ground state.", "r²SCAN+U can choose the wrong magnetic order, or give one to a crystal that really has none.", "A U can give moments to a compound with one d electron that really has none, as it does the metal SrVO₃, and VO₂, whose ions really pair.", "With a U, an order of the d orbitals can distort a crystal far more than it really does."], "caution": "The crystal's structure or ground state is in some doubt; see the notes after the results.", "values": {"sites": {"Ca": {"Vzz_1e21_V_per_m2": -2.09, "asymmetry": 0.25, "isotope": "43Ca", "quadrupole_coupling_size_MHz": 2.06, "highest_NQR_line_MHz": 0.438}, "La": {"Vzz_1e21_V_per_m2": -10.2, "asymmetry": 0.55, "Vzz_axis": "at 45° to its shortest bond (to O)", "isotope": "139La", "quadrupole_coupling_size_MHz": 51.0, "highest_NQR_line_MHz": 10.6}, "Ti1": {"Vzz_1e21_V_per_m2": 2.16, "asymmetry": 0.21, "isotope": "49Ti", "quadrupole_coupling_size_MHz": 12.9, "highest_NQR_line_MHz": 2.76}, "Ti2": {"Vzz_1e21_V_per_m2": 5.46, "asymmetry": 0.44, "isotope": "49Ti", "quadrupole_coupling_size_MHz": 32.6, "highest_NQR_line_MHz": 6.84}, "O1": {"Vzz_1e21_V_per_m2": 1.16, "asymmetry": 0.47, "isotope": "17O", "quadrupole_coupling_size_MHz": 0.715, "highest_NQR_line_MHz": 0.206}, "O2": {"Vzz_1e21_V_per_m2": -1.67, "asymmetry": 0.36, "isotope": "17O", "quadrupole_coupling_size_MHz": 1.03, "highest_NQR_line_MHz": 0.302}, "O3": {"Vzz_1e21_V_per_m2": 1.39, "asymmetry": 0.35, "isotope": "17O", "quadrupole_coupling_size_MHz": 0.859, "highest_NQR_line_MHz": 0.252}, "O4": {"Vzz_1e21_V_per_m2": -1.51, "asymmetry": 0.55, "isotope": "17O", "quadrupole_coupling_size_MHz": 0.933, "highest_NQR_line_MHz": 0.266}, "O5": {"Vzz_1e21_V_per_m2": 1.5, "asymmetry": 0.73, "isotope": "17O", "quadrupole_coupling_size_MHz": 0.926, "highest_NQR_line_MHz": 0.256}, "O6": {"Vzz_1e21_V_per_m2": -1.99, "asymmetry": 0.35, "isotope": "17O", "quadrupole_coupling_size_MHz": 1.23, "highest_NQR_line_MHz": 0.362}}}, "structure": {"cell": {"a": 5.499, "b": 5.527, "c": 9.522, "beta": 124.73}, "sites": [["Ca", "2a", 0, 0.2049, 0], ["La", "2a", 0.486, 0.2846, 0.4988], ["Ti", "2a", 0.2418, 0.2485, 0.7501], ["Ti", "2a", 0.7395, 0.2521, 0.2486], ["O", "2a", 0.0725, 0.0338, 0.2879], ["O", "2a", 0.3991, 0.4657, 0.2066], ["O", "2a", 0.4877, 0.0342, 0.7102], ["O", "2a", 0.5664, 0.2641, 0.9936], ["O", "2a", 0.9254, 0.229, 0.5045], ["O", "2a", 0.9919, 0.458, 0.792]], "relaxed_in": "r²SCAN+U (U = 1.4 eV on Ti)", "starting_structure": "a guess, made by putting other elements into another crystal's structure, and relaxing or resizing it with learned potentials"}, "ground_state": {"method": "r²SCAN+U", "program": "dft", "energy_above_hull_meV_per_atom": 0, "magnetic_order": "ferromagnetic"}, "notes_on_the_results": {"notes": ["The remaining notes are on the crystal's structure and ground state.", "The crystal's relaxation began in space group Pmn2_1 with 20 atoms in the primitive cell, and didn't keep that symmetry.", "The electrons with a U may settle in several states, and this is the lowest that a search found in this cell."]}, "run_times": {"this_property": ["r²SCAN+U single point with electric field gradients (20 atoms, 392 k-points, spin-polarised): 2.7 min on 16 vCPUs (AMD EPYC)."]}}